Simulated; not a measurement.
{"material": "perovskite SrTiO₃ with 1 La for Sr and 1 N for O in 4 formula units, in the lowest arrangement found, stress-free", "wanted": "its permittivity, soft modes and gap, as a capacitor's dielectric", "series": ["perovskite SrTiO₃ with n times 1 La for Sr and 1 N for O, in the lowest arrangement found, stress-free: the share changes", "perovskite SrTiO₃ with 1 La for Sr in 4 formula units, made neutral, in the lowest arrangement found, stress-free: what makes it neutral changes"], "method": "Plane-wave PAW DFT in VASP 6.6.1 (a patched build, r10), at 0 K and without spin, in a neutral periodic cell, Sr₃LaTi₄O₁₁N. It has a cutoff of 600 eV, mostly the GW potentials, a correction for Pulay stress, and 16 k-points, moved a quarter of a step off Γ. The learned potential PET-MAD relaxed all 3 distinct arrangements of the added and missing atoms. It then searched for distortions from 40 shaken starts, and PBEsol relaxed its lowest 3 minima and went on from the lowest. Each functional relaxed the atoms and the lattice itself, and went on downhill wherever a vibration at Γ was unstable, alone or with a strain, whose stiffness was taken from the learned potential. So only distortions with this cell's period were tried. Force constants are by central differences: along all 57 directions in PBEsol, and along the soft and polar ones (14 in r²SCAN+rVV10 and 16 in the LDA) in the others, with PBEsol's between the rest. Optical permittivities and Born charges are by perturbation theory, which VASP doesn't have for meta-GGAs. So each permittivity that is labelled r²SCAN+rVV10 has that functional's structure and forces, but PBEsol's optical part and Born charges on that structure. For fields of 1 MV/cm, the atoms are relaxed at fixed strain under the field's forces on their zero-field Born charges, with the symmetry that the field leaves. Gaps are on a finer mesh through Γ. A hybrid's is for the r²SCAN+rVV10 structure, as PBEsol's gap there plus the hybrid's change from it on a coarse mesh. The dielectric-dependent hybrid is PBE0 with its share of exact exchange set to 1 over PBEsol's mean optical permittivity there.", "definitions": "Permittivities are relative and at fixed strain, for one domain with classical ions at 0 K, and have no part from moving walls, hopping defects or carriers. a, b and c are the conventional axes of the ideal perovskite structure, as this cell deforms them. Where it shears them, values along a, b and c are along the three perpendicular directions that lie nearest to them. A mean is a third of the trace. A numerical range is for every force constant being 0.1 eV/Å² stiffer or softer, and a permittivity is given as over a value where a direction that carries a dipole is too flat to resolve. The permittivity between two fields is the change in electric displacement over the change in field, each applied to the relaxed cell. An axis's soft mode is the lowest transverse vibration that gives at least a tenth of the ions' permittivity along it, or else the one that gives most. Where several give about a tenth, a slight change in the forces can change which that is. A negative frequency is an imaginary one. A polar distortion is one that allows a polarisation which the ions on their ideal sites wouldn't, and may be only a dopant's off-centring. Shifts are from the nearest ideal sites, less the anions' mean shift. Their polarisation has no part from the electrons, and includes that of the atoms that move around a dopant or vacancy, which isn't ferroelectricity. Space groups hold within 0.012 Å, and coordinations are Hoppe's effective ones. A cell's framework is the bonds of the cations on Ti's sites, up to 1.3 times each one's mean length. The cell counts as its phase while it keeps most of the ideal framework's bonds, gains few others, and keeps roughly its shape, so it may be tilted, distorted, or rebuilt around a dopant.", "known_errors": ["Against measurements, where the first method is judged by marks that were set beforehand. In these checks alone, a cell with any polar distortion counts as having a 1/ε of 0, since none of the measured crystals is ferroelectric.", "1/ε of titanates and KTaO₃ at room temperature, in r²SCAN+rVV10, PBEsol and the LDA: 5 values are off by a mean 46%, 61% and 32%, or with signs −43%, −61% and −12% (mark 20%). That misses. Scored again afterwards, with each polar cell's own permittivity: 5 values are off by a mean 36%, 42% and 32%, or with signs −33%, −41% and −12%.", "1/ε of rutile, titanates and BaZrO₃ under 50 K, in r²SCAN+rVV10, PBEsol and the LDA: 6 values are off by a mean 32%, 49% and 31%, or with signs −27%, −49% and −2.7% (mark 20%). That misses.", "1/ε between undoped oxides or their axes, in r²SCAN+rVV10, PBEsol and the LDA: 20 changes are off by 23%, 24% and 26% of their mean size (mark 50%); the sign is right in 20, 20 and 20 of 20 (mark 80%). That passes. Scored again afterwards, with each polar cell's own permittivity: 20 changes are off by 24%, 26% and 26% of their mean size; the sign is right in 20, 19 and 20 of 20.", "1/ε with doping or alloying, in rutile, perovskites and MgO, where Al in rutile has only a sign, in r²SCAN+rVV10, PBEsol and the LDA: 7 changes are off by 132%, 122% and 136% of their mean size (mark 50%); the sign is right in 8, 5 and 7 of 10 (mark 80%). That misses. Scored again afterwards, with each polar cell's own permittivity: 7 changes are off by 62%, 72% and 63% of their mean size; the sign is right in 8, 6 and 7 of 10.", "Whether a crystal, alloy or strained film is ferroelectric when cold, in r²SCAN+rVV10, PBEsol and the LDA: it's right in 17, 15 and 17 of 19 (mark 80%). That passes.", "SrTiO₃'s permittivity between ±1 MV/cm at room temperature, from a fit that is probably extrapolated, and which of two directions in rutile a field lowers more, in r²SCAN+rVV10, PBEsol and the LDA: 1 value is off by 39%, 54% and 17%, or with signs 39%, 54% and 17% (mark 30%); the sign is right in 1, 1 and 1 of 1 (mark 100%). That misses.", "Undoped oxides' soft modes at room temperature, in r²SCAN+rVV10, PBEsol and the LDA: 11 values are off by a mean 17%, 27% and 15%, or with signs −14%, −27% and −9% (mark 15%). That misses.", "Undoped oxides' lattice constants at room temperature, in r²SCAN+rVV10, PBEsol and the LDA: 12 values are off by a mean 0.2%, 0.3% and 1.2%, or with signs −0.2%, −0.3% and −1.2% (mark 0.5%). That passes.", "Undoped oxides' optical permittivity, which for the first method is PBEsol's on its structure, in r²SCAN+rVV10, PBEsol and the LDA: 7 values are off by a mean 15%, 16% and 15%, or with signs 15%, 16% and 15% (mark 10%). That misses.", "Undoped oxides' gaps, mostly optical ones, in HSE06, the dielectric-dependent hybrid, r²SCAN+rVV10, PBEsol and the LDA: 18 values are off by a mean 8%, 6%, 29%, 42% and 40%, or with signs −2.6%, 3.0%, −29%, −42% and −40% (mark 10%); 11 changes are off by 38%, 20%, 38%, 48% and 43% of their mean size (mark 50%); the sign is right in 10, 11, 10, 9 and 10 of 11 (mark 80%). That passes.", "Undoped SrTiO₃ is slightly ferroelectric here in r²SCAN+rVV10 and PBEsol, but not in the LDA, so a change that undoes this can raise its permittivity. The real crystal isn't polar even when cold, because of its ions' quantum motion, which is left out here.", "A ferroelectric cell's permittivity is that of one frozen domain. So a dopant or strain that makes it more polar can lower it here, and yet raise it at room temperature, by bringing the Curie point nearer. No such permittivity has a check against measurements.", "A finer k-mesh moved a soft mode's force constant by up to 0.1 eV/Å² in rutile, anatase and SrTiO₃, which is about 3% of a permittivity of 100, and 30% of one of 1,000. Equivalent axes can differ by as much. Four cases were repeated whole on finer meshes, which moved their gaps by under 1%.", "In the first 63 repeats in Quantum ESPRESSO, with other potentials, PBEsol's 1/ε differed by a median 3%. Soft crystals differed more: KTaO₃'s permittivity was about 330 here and 2,500 there, and BaO's 109 and 75.", "A doped cell is one arrangement, and not an average over them. So the arrangement, and the cell's shape, can decide the sign of a change, and of a trend with the share.", "The learned potential slightly favours polar forms. Of the first 135 cells that were searched again from another seed, two ended lower, by 1 and 4 meV per formula unit. "], "doubts": ["Some of these results are doubtful; see the notes after them."], "static_permittivity_along_a_b_c": {"r²SCAN+rVV10": [209, 290, 126], "PBEsol": [237, 215, 123], "LDA": [173, 325, 112]}, "mean_static_permittivity": {"r²SCAN+rVV10": 208, "PBEsol": 192, "LDA": 203}, "principal_static_permittivities": {"r²SCAN+rVV10": [124, 197, 305], "PBEsol": [120, 189, 266], "LDA": [109, 171, 329]}, "optical_permittivity_along_a_b_c": {"PBEsol on the r²SCAN+rVV10 structure": [6.52, 7.44, 6.5], "PBEsol": [6.5, 7.42, 6.46], "LDA": [6.56, 7.6, 6.55]}, "along a (the most polarisable axis in PBEsol)": {"static_permittivity's_numerical_range": {"r²SCAN+rVV10": [192, 230], "PBEsol": [215, 265], "LDA": [161, 187]}, "permittivity_between_fields_of_±1_MV_per_cm": {"r²SCAN+rVV10": 157, "PBEsol": 168, "LDA": 139}, "polarisation_gained_in_each_field_uC_per_cm2": {"r²SCAN+rVV10": [11.27, 16.41], "PBEsol": [11.96, 17.65], "LDA": [11.04, 13.36]}, "energy_stored_in_each_field_J_per_cm3": {"r²SCAN+rVV10": [4.84, 7.02], "PBEsol": [5.04, 7.25], "LDA": [4.9, 6.11]}}, "soft_mode_along_a_b_c_per_cm": {"r²SCAN+rVV10": [86, 67, 134], "PBEsol": [78, 65, 131], "LDA": [100, 71, 138]}, "its_share_of_the_ions'_permittivity": {"r²SCAN+rVV10": [0.2, 0.23, 0.42], "PBEsol": [0.11, 0.14, 0.44], "LDA": [0.14, 0.21, 0.42]}, "the_cell's_lowest_and_highest_optical_vibration_per_cm": {"PBEsol": [65, 846]}, "gap_eV": {"r²SCAN+rVV10": 1.57, "PBEsol": 1.34, "LDA": 1.17, "HSE06": 2.48, "dielectric-dependent hybrid": 2.41}, "dielectric-dependent_hybrid's_share_of_exact_exchange": 0.147, "space_group": {"r²SCAN+rVV10": "P1, with a polar distortion", "PBEsol": "P1, with a polar distortion", "LDA": "P1, with a polar distortion"}, "a_b_c_A": {"r²SCAN+rVV10": [3.882, 3.953, 3.887], "PBEsol": [3.869, 3.95, 3.876], "LDA": [3.835, 3.917, 3.838]}, "angles_deg": {"r²SCAN+rVV10": [89.8, 90.0, 90.0], "PBEsol": [89.8, 90.0, 90.0], "LDA": [89.9, 90.0, 90.0]}, "volume_per_formula_unit_A3": {"r²SCAN+rVV10": 59.64, "PBEsol": 59.24, "LDA": 57.65}, "mean_polar_shift_of_Ti_along_a_b_c_A": {"r²SCAN+rVV10": [0.019, -0.026, 0.034], "PBEsol": [0.021, -0.031, 0.045], "LDA": [0.011, -0.004, 0.031]}, "polarisation_of_the_ions'_shifts_by_formal_charges_uC_per_cm2": {"r²SCAN+rVV10": 8.3, "PBEsol": 10.2, "LDA": 6.6}, "mean_angle_at_the_anions_that_join_octahedra_deg": {"r²SCAN+rVV10": 167.6, "PBEsol": 166.3, "LDA": 166.4}, "what_explains_them_in_r²SCAN+rVV10": {"by_element": {"Sr": {"mean_bond_A": 2.724, "shortest_bond_A": 2.535, "coordination": 10.8, "largest_shift_A": 0.05, "mean_PBEsol_born_charge_along_a_b_c_e": [2.53, 2.57, 2.56]}, "La": {"mean_bond_A": 2.655, "shortest_bond_A": 2.512, "coordination": 10.1, "largest_shift_A": 0.12, "mean_PBEsol_born_charge_along_a_b_c_e": [4.26, 4.16, 4.15]}, "Ti": {"mean_bond_A": 1.961, "shortest_bond_A": 1.897, "coordination": 5.9, "largest_shift_A": 0.1, "mean_PBEsol_born_charge_along_a_b_c_e": [6.73, 7.36, 6.73]}, "O": {"largest_shift_A": 0.32, "mean_PBEsol_born_charge_along_a_b_c_e": [-3.3, -3.08, -3.3]}, "N": {"largest_shift_A": 0.1, "mean_PBEsol_born_charge_along_a_b_c_e": [-2.5, -7.44, -2.44]}}, "framework's_bonds": {"ideal": 24, "lost": 0, "new": 0}, "valence_edge": {"over_the_mean_potential_at_the_oxygen_cores_eV": 123.02, "elements'_shares": {"N": 0.45, "O": 0.44, "Ti": 0.05}}, "conduction_edge": {"over_the_mean_potential_at_the_oxygen_cores_eV": 124.59, "elements'_shares": {"Ti": 0.92, "O": 0.05}}}, "changes": {"from": "perovskite SrTiO₃, stress-free", "1000 over the mean static permittivity": {"r²SCAN+rVV10": 3.3, "PBEsol": 2.1, "LDA": 3.4, "methods_agree_on_the_sign": "yes"}, "the permittivity between fields of ±1 MV/cm along the most polarisable axis": {"r²SCAN+rVV10": -82.0, "PBEsol": -99.0, "LDA": -56.0, "methods_agree_on_the_sign": "yes"}, "the gap, in eV": {"r²SCAN+rVV10": -0.81, "PBEsol": -0.78, "LDA": -0.81, "HSE06": -1.01, "dielectric-dependent hybrid": -1.01, "methods_agree_on_the_sign": "yes"}}, "r²SCAN+rVV10_structure": {"cell_A": [[3.882, 3.953, 0.006], [3.882, -3.953, -0.005], [-0.001, -0.011, -7.773]], "fractional_positions": {"Sr": "0.9963 0.9994 0.4958; 0.9949 0.0000 0.0022; 0.5044 0.5051 0.0003", "La": "0.5064 0.5053 0.4882", "Ti": "0.9979 0.5049 0.7489; 0.0111 0.4911 0.2457; 0.4975 0.0074 0.7496; 0.4904 0.0116 0.2459", "O": "0.9600 0.4688 0.5046; 0.0282 0.5346 0.9983; 0.2448 0.2401 0.7488; 0.5336 0.0344 0.5044; 0.4705 0.9655 0.9982; 0.2647 0.7338 0.7135; 0.2442 0.7540 0.2882; 0.7438 0.2547 0.7806; 0.7581 0.7528 0.7476; 0.7575 0.2410 0.2224; 0.7347 0.7346 0.2597", "N": "0.2608 0.2611 0.2569"}}, "notes_on_the_results": {"doubts": ["In r²SCAN+rVV10, PBEsol and the LDA the cell is polar, so its permittivity may be a frozen ferroelectric's, and far from that at room temperature."]}, "run_times": ["a search with the learned potential PET-MAD (20 atoms): 126 s on 16 vCPUs (Intel Xeon).", "PBEsol relaxation in VASP, 4 runs (20 atoms): 381 to 445 s each on 16 vCPUs (AMD EPYC, Intel Xeon).", "PBEsol forces on displaced atoms in VASP, 7 runs (20 atoms): 739 to 1,431 s each on 16 vCPUs (AMD EPYC, Intel Xeon).", "r²SCAN+rVV10 relaxation in VASP (20 atoms): 874 s on 16 vCPUs (Intel Xeon).", "PBEsol permittivity and Born charges by perturbation theory in VASP, 2 runs (20 atoms): 732 to 752 s each on 16 vCPUs (AMD EPYC).", "r²SCAN+rVV10 forces on displaced atoms in VASP, 6 runs (20 atoms): 477 to 924 s each on 16 vCPUs (AMD EPYC, Intel Xeon).", "r²SCAN+rVV10 relaxation under constant forces in VASP, 2 runs (20 atoms): 1,187 to 1,297 s each on 16 vCPUs (Intel Xeon).", "r²SCAN+rVV10 levels on a fine mesh in VASP (20 atoms): 442 s on 16 vCPUs (AMD EPYC).", "PBEsol relaxation under constant forces in VASP, 2 runs (20 atoms): 252 to 285 s each on 16 vCPUs (Intel Xeon).", "PBEsol levels on a fine mesh in VASP, 2 runs (20 atoms): 175 to 230 s each on 16 vCPUs (AMD EPYC, Intel Xeon).", "LDA relaxation in VASP (20 atoms): 247 s on 16 vCPUs (AMD EPYC).", "LDA forces on displaced atoms in VASP, 3 runs (20 atoms): 377 to 764 s each on 16 vCPUs (AMD EPYC, Intel Xeon).", "LDA permittivity and Born charges by perturbation theory in VASP (20 atoms): 833 s on 16 vCPUs (AMD EPYC).", "LDA relaxation under constant forces in VASP, 2 runs (20 atoms): 194 to 327 s each on 16 vCPUs (AMD EPYC).", "LDA levels on a fine mesh in VASP (20 atoms): 471 s on 16 vCPUs (AMD EPYC).", "HSE06 single point in VASP (20 atoms): 490 s on 32 vCPUs (AMD EPYC).", "dielectric-dependent hybrid single point in VASP (20 atoms): 401 s on 32 vCPUs (AMD EPYC)."]}